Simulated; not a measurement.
{"formula": "CrTeS", "space_group": "R-3m", "property": "relaxed structure and formation energy", "method": {"name": "r²SCAN+rVV10", "program": "dft", "known_error": "On layered crystals in our tests, it missed measured formation enthalpies by 0.08 eV per atom and volumes by 1.9% on average. Its competing phases and elements may have used any of our builds. Put on one zero, their energies agreed within 0.13 meV per atom in nine of ten, but about one magnetic run in fifty ended in another state."}, "notes": ["A learned potential took the relaxation's first steps, and DFT finished it. No distortion of lower symmetry was looked for, except any that an order of spins or orbitals brings, so the crystal may be unstable against one.", "The values with spin–orbit coupling rest on a further run, with no atom moved and the spins started along c. All the others leave it out.", "The hull is built from a list of measured and predicted phases of these elements, in the same method. Most of those were relaxed by a learned potential and then loosely by DFT, which in a few left the potential's cell as it was.", "In our tests the cohesive energies of 22 transition metals missed by 0.4 eV per atom on average, and a compound carries its elements' errors in proportion.", "The states at the Fermi level are averaged over about 0.1 eV.", "Without a U, r²SCAN+rVV10 can turn an insulating sulfide or selenide with moments into a metal, as r²SCAN did GaV₄S₈ in our tests, though most such metals had no gap in HSE06 either.", "r²SCAN+rVV10 can give a metal moments that are too large, or that the real one lacks, and can choose the wrong order.", "r²SCAN's large moments on Cr made several metals' volumes over 5% too large in our tests."], "caution": "Some of these results are doubtful; see the notes after them.", "values": {"formation_energy_eV_per_atom": -0.597, "energy_above_hull_meV_per_atom": 119, "cohesive_energy_eV_per_atom": 3.71, "band_gap_eV": 0.0, "states_at_fermi_level_per_eV_per_atom": 0.36, "unenhanced_sommerfeld_coefficient_mJ_per_K2_per_mol_of_atoms": 0.85, "density_g_per_cm3": 5.29, "volume_Å3_per_atom": 22.13, "magnetic_order": "ferromagnetic", "kind_of_order_is_decided_in_this_method": false, "net_moment_μB_per_formula_unit": 2.55, "formation_energy_with_spin_orbit_eV_per_atom": -0.596, "band_gap_with_spin_orbit_eV": 0.0, "states_at_fermi_level_with_spin_orbit_per_eV_per_atom": 0.36, "dimensions_of_bonding": 2, "is_polar": false, "nearest_neighbours_Å": {"Cr–S": 2.32, "Cr–Te": 2.78}, "neighbours": {"Cr": "3 S at 2.32 Å and 3 Te at 2.78 Å [CrS₃Te₃ octahedron, angles 77 to 97°]", "Te": "3 Cr at 2.78 Å", "S": "3 Cr at 2.32 Å"}, "shortest_distances_of_other_pairs_Å": {"Cr–Cr": 3.46}, "lowest_mixture_of_other_formulas": [{"formula": "Cr2S3", "space_group": "R-3", "share_of_atoms": 0.556, "formation_energy_eV_per_atom": -1.059, "structure_is_from": "the Materials Project"}, {"formula": "Cr5Te8", "space_group": "C2/m", "share_of_atoms": 0.289, "formation_energy_eV_per_atom": -0.442, "structure_is_from": "the Materials Project"}, {"formula": "Te", "share_of_atoms": 0.156}], "energy_above_that_mixture_meV_per_atom": 119}, "structure": {"cell": {"a": 3.462, "c": 38.378}, "sites": [["Cr", "6c", 0, 0, 0.0677], ["Te", "6c", 0, 0, 0.2152], ["S", "6c", 0, 0, 0.3706]], "relaxed_in": "r²SCAN+rVV10", "before_relaxation": {"source": "a calculated one from the Alexandria database", "space_group": "C2/m", "cell": {"a": 6.02, "b": 3.475, "c": 13.715, "beta": 98.63}, "sites": [["Cr", "4i", 0.0724, 0, 0.2039], ["Te", "4i", 0.2125, 0, 0.6544], ["S", "4i", 0.3769, 0, 0.1195]]}}, "notes_on_the_results": {"notes": ["The crystal's relaxation began in space group C2/m with 6 atoms in the primitive cell, and ended within 0.03 Å of the higher symmetry of space group R-3m.", "Through its 3 Te and 3 S, Cr shares edges with 6 Cr.", "The strongest bonds, judged by their lengths, form layers, and the shortest contact between those is S–S at 3.49 Å.", "The formation energy is relative to antiferromagnetic bcc Cr, trigonal Te and orthorhombic S₈.", "Another structure of this formula, one from OQMD in space group F-43m, lies 3 meV per atom above the crystal, which counts as a tie, and has nearly the same volume.", "The magnetic order is undecided, since the lowest states are too close to rank with confidence."]}, "run_times": {"relaxation_and_ground_state": ["The learned potential PET-OMat, first guess at the structure, which DFT may not use (6 atoms): 9 s on 4 vCPUs (AMD EPYC).", "r²SCAN+rVV10 single point, 2 runs (6 atoms): 17 s (363 k-points, light settings) and 18 s (100 k-points, spin-polarised) on 4 vCPUs (Intel Xeon).", "r²SCAN+rVV10 single point, 15 runs (spin-polarised, light settings): from 5 s (12 atoms, 196 k-points) to 40 s (24 atoms, 144 k-points) on 16 vCPUs, summing to 3.5 min.", "r²SCAN+rVV10 relaxation, 7 runs (spin-polarised): from 11 s (6 atoms, 288 k-points, 2 steps) to 2.9 min (24 atoms, 90 k-points, 8 steps) on 16 vCPUs, summing to 5.4 min.", "r²SCAN+rVV10 single point with band energies (6 atoms, 784 k-points, bands at 514 k-points, spin-polarised): 31 s on 16 vCPUs (Intel Xeon).", "r²SCAN+rVV10 single point with density of states (6 atoms, 162 k-points, 1,296-point k-mesh for the density of states, spin-polarised): 13 s on 16 vCPUs (Intel Xeon).", "r²SCAN+rVV10+SOC single point with density of states (6 atoms, 162 k-points, 1,296-point k-mesh for the density of states): 60 s on 16 vCPUs (Intel Xeon).", "Together these used 2.9 vCPU-hours."]}}